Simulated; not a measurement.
{"formula": "YAgO2", "space_group": "R-3m", "property": "large polarons", "method": {"name": "r²SCAN, by Fröhlich's model and Feynman's solution of it, from the band masses, the Born charges and the vibrations at Γ", "program": "dft", "known_error": "In our tests on six simple semiconductors and halides, the electrons' coupling lay within 20% of the value that follows from measurements in five (listed by Devreese, arXiv:cond-mat/0004497) and was half of it in CuCl (whose measured phonon we took from memory), and holes, edges of d or f bands and compounds of Pb, Bi or Po weren't tested."}, "notes": ["Masses are in electron masses, at the polar phonons' energy from each band edge, and α is the Fröhlich coupling. The model leaves out short-range forces, which can trap a carrier whatever its α.", "Here k is in the reciprocal vectors of the cell that is given.", "The remaining notes are on the crystal's structure and ground state.", "r²SCAN puts Cu's and Ag's filled d levels too high, so such a compound's gap is typically 0.8 to 1.5 eV too narrow, and can close."], "structure": {"cell": {"a": 3.504, "c": 18.614}, "sites": [["Ag", "3a", 0, 0, 0], ["Y", "3b", 0, 0, 0.5], ["O", "6c", 0, 0, 0.1106]], "relaxed_in": "r²SCAN", "starting_structure": "a calculated one from the Open Quantum Materials Database"}, "values": {"electron_frohlich_coupling": 1.45, "electron_polaron_binding_meV": 89, "electron_polaron_mass_m_e": 0.83, "hole_frohlich_coupling": null, "hole_polaron_binding_meV": null, "hole_polaron_mass_m_e": null, "mean_longitudinal_polar_phonon_meV": 60}, "ground_state": {"method": "r²SCAN", "program": "dft", "energy_above_hull_meV_per_atom": 0, "magnetic_order": "none"}, "notes_on_the_results": {"notes": ["ε∞ is 4.60 and ε₀ is 9.94, and 1/ε∞ − 1/ε₀, as a mean over directions, is 0.116. The longitudinal polar modes that screen most lie between 48 and 78 meV.", "Electrons, at Γ: the conductivity mass is 0.63, and α uses ⟨√m⟩² = 0.67. Summed over the polar modes, α is 1.45, and with a mean phonon of 60 meV the length √(ħ/2mω) is 9.8 Å. The polaron is bound by 88.7 meV, and its mass is 0.83.", "Holes, at the zone-boundary point k = (0.5, 0, 0.5): the conductivity mass is 1.1, and α uses ⟨√m⟩² = 1.9. Summed over the polar modes, α is 2.42, and with a mean phonon of 60 meV the length √(ħ/2mω) is 5.9 Å. The polaron is bound by 150 meV, and its mass is 4.5. With the band's anisotropy, the coupling is taken to add to the polaron's mass as α = 5.05 would in a round band. By direction and band, the masses run from about 0.34 to 29 or more, so one mass stands for them only roughly. So heavy a carrier, with so short a length, may really be a small polaron, which this model doesn't describe. None of these numbers for the holes counts as a value, since in r²SCAN another valley at a point near k = (0.43, 0.14, 0.5), or a flat stretch of the band, lies within 0.05 eV of their edge, and the model leaves that out."]}, "run_times": {"this_property": ["r²SCAN DFPT Γ-point phonons, permittivity and Born charges with their ground state (4 atoms, 196 k-points, further k-points of its own for the field's response): 15 s on 4 vCPUs (AMD EPYC).", "r²SCAN single point with band energies, 4 runs (4 atoms, 196 k-points): from 4 s (bands at 8 k-points) to 5 s (bands at 98 k-points) on 4 vCPUs (AMD EPYC), summing to 18 s.", "Together these used 2.2 vCPU-minutes."]}}